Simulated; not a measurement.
{"formula": "C6H5F4NO3S", "space_group": "P2_1/c", "property": "electric field gradients and quadrupole couplings", "method": {"name": "r²SCAN+rVV10", "program": "dft", "known_error": "In our tests on 74 crystals, 83 quadrupole couplings of various elements lay typically 10% from the measured ones, and within 25% four times in five, though small ones can be far off."}, "notes": ["The gradients are for atoms at rest. Vzz is the tensor's principal value of largest size. A coupling is the size of eQVzz/h, for the isotope's tabulated quadrupole moment Q (Stone, IAEA, INDC(NDS)-0833, 2021). A site's number counts its element's sites in the structure's order.", "Our tests had no ²H, and no ¹⁴N in a molecule. Where water or a CH₃, NH₃ or NH₄ group turns, a measured coupling is an average, and can be far smaller.", "The remaining notes are on the crystal's structure and ground state.", "In a crystal of molecules, the gap in r²SCAN+rVV10 was typically 35 to 45% narrower than by G₀W₀ in our tests."], "values": {"sites": {"C1": {"Vzz_1e21_V_per_m2": 4.5, "asymmetry": 0.18}, "C2": {"Vzz_1e21_V_per_m2": 2.97, "asymmetry": 0.36}, "C3": {"Vzz_1e21_V_per_m2": -3.83, "asymmetry": 0.35}, "C4": {"Vzz_1e21_V_per_m2": -3.85, "asymmetry": 0.35}, "C5": {"Vzz_1e21_V_per_m2": 3.05, "asymmetry": 0.38}, "C6": {"Vzz_1e21_V_per_m2": -3.95, "asymmetry": 0.03}, "H1": {"Vzz_1e21_V_per_m2": 2.79, "asymmetry": 0.02, "isotope": "2H", "quadrupole_coupling_size_MHz": 0.193, "highest_NQR_line_MHz": 0.145}, "H2": {"Vzz_1e21_V_per_m2": 2.77, "asymmetry": 0.04, "isotope": "2H", "quadrupole_coupling_size_MHz": 0.192, "highest_NQR_line_MHz": 0.146}, "H3": {"Vzz_1e21_V_per_m2": 2.75, "asymmetry": 0.06, "isotope": "2H", "quadrupole_coupling_size_MHz": 0.19, "highest_NQR_line_MHz": 0.145}, "H4": {"Vzz_1e21_V_per_m2": 2.55, "asymmetry": 0.1, "isotope": "2H", "quadrupole_coupling_size_MHz": 0.176, "highest_NQR_line_MHz": 0.137}, "H5": {"Vzz_1e21_V_per_m2": 2.84, "asymmetry": 0.05, "isotope": "2H", "quadrupole_coupling_size_MHz": 0.196, "highest_NQR_line_MHz": 0.149}, "O1": {"Vzz_1e21_V_per_m2": 11.6, "asymmetry": 0.31, "isotope": "17O", "quadrupole_coupling_size_MHz": 7.17, "highest_NQR_line_MHz": 2.11}, "O2": {"Vzz_1e21_V_per_m2": 11.7, "asymmetry": 0.35, "isotope": "17O", "quadrupole_coupling_size_MHz": 7.23, "highest_NQR_line_MHz": 2.12}, "O3": {"Vzz_1e21_V_per_m2": 11.9, "asymmetry": 0.31, "isotope": "17O", "quadrupole_coupling_size_MHz": 7.35, "highest_NQR_line_MHz": 2.16}, "N": {"Vzz_1e21_V_per_m2": 11.7, "asymmetry": 0.42, "Vzz_axis": "towards a neighbouring F", "isotope": "14N", "quadrupole_coupling_size_MHz": 5.8, "highest_NQR_line_MHz": 4.96}, "S": {"Vzz_1e21_V_per_m2": 2.53, "asymmetry": 0.26, "isotope": "33S", "quadrupole_coupling_size_MHz": 4.24, "highest_NQR_line_MHz": 2.14}, "F1": {"Vzz_1e21_V_per_m2": 44.1, "asymmetry": 0.02}, "F2": {"Vzz_1e21_V_per_m2": 27.4, "asymmetry": 0.02}, "F3": {"Vzz_1e21_V_per_m2": 27.2, "asymmetry": 0.01}, "F4": {"Vzz_1e21_V_per_m2": 27.0, "asymmetry": 0.02}}}, "structure": {"cell": {"a": 5.828, "b": 12.265, "c": 12.226, "beta": 103.93}, "sites": [["C", "4e", 0.1111, 0.1639, 0.0358], ["C", "4e", 0.096, 0.6185, 0.529], ["C", "4e", 0.1359, 0.6191, 0.6449], ["C", "4e", 0.2289, 0.2127, 0.8678], ["C", "4e", 0.273, 0.212, 0.9838], ["C", "4e", 0.336, 0.5487, 0.1124], ["H", "4e", 0.1467, 0.1603, 0.1267], ["H", "4e", 0.2263, 0.5802, 0.4916], ["H", "4e", 0.2873, 0.5838, 0.7027], ["H", "4e", 0.342, 0.2466, 0.8177], ["H", "4e", 0.4343, 0.2481, 0.0329], ["O", "4e", 0.0406, 0.594, 0.237], ["O", "4e", 0.4139, 0.5058, 0.3275], ["O", "4e", 0.4119, 0.6964, 0.2679], ["N", "4e", 0.0289, 0.1656, 0.812], ["S", "4e", 0.2947, 0.5907, 0.2517], ["F", "4e", 0.0117, 0.6643, 0.802], ["F", "4e", 0.2245, 0.0443, 0.5771], ["F", "4e", 0.2544, 0.6263, 0.0354], ["F", "4e", 0.4331, 0.0349, 0.3818]], "relaxed_in": "r²SCAN+rVV10", "starting_structure": "a measured one from the Crystallography Open Database"}, "ground_state": {"method": "r²SCAN+rVV10", "program": "dft", "energy_above_hull_meV_per_atom": 379, "magnetic_order": "none"}, "notes_on_the_results": {"notes": ["By Löwdin's projections, N's p orbital along the axis of Vzz holds 0.85 electrons, and the two across it 1.32 each on average. These counts move charge from anions to cations, so they compare only between sites with like neighbours, and to about 0.03 electron. In our tests such counts followed large changes of a gradient, but not always those of about 10%.", "The remaining notes are on the crystal's structure and ground state.", "Its volume ends 10% smaller than in the measured structure from which it began. The calculation leaves out thermal and zero-point expansion."]}, "run_times": {"this_property": ["r²SCAN+rVV10 single point with electric field gradients (80 atoms, 48 k-points): 47 s on 16 vCPUs (Intel Xeon).", "r²SCAN+rVV10 single point (80 atoms, 48 k-points): 36 s on 16 vCPUs (AMD EPYC).", "Together these used 22 vCPU-minutes."]}}